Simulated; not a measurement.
{"formula": "MnGaNbO6", "space_group": "P4_2nm", "property": "lattice thermal conductivity", "of": {"temperature_K": 300}, "method": {"name": "the phonons' Boltzmann equation with three-phonon, four-phonon and isotope scattering but none by spins, and wave-like tunnelling between branches, on forces from r²SCAN+U", "program": "The DFT code, phono3py 4.13 and FourPhonon 1.3, with our own scripts for the force constants", "known_error": "In our test of r²SCAN near 300 K on 44 crystals that are bonded in three dimensions, it lay typically 13% above single crystals' measured values and 50% above polycrystals', and one in ten was off by a factor of 2. None of those was a metal or a magnet, or held hydrogen."}, "notes": ["The crystal is taken as perfectly ordered, and any mixing of its elements on one kind of site, as in a solid solution, would usually lower the conductivity, and greatly if their masses differ widely.", "The conductivity is a mean over directions, for the perfect lattice as it is at 0 K, whether or not that survives to this temperature.", "The force constants were fitted to the forces in 40 randomly displaced supercells, with Born charges found by perturbation theory with PBEsol+U, on the crystal as relaxed in that, with a U of 3.9 eV on Mn.", "The forces are those of the antiferromagnetic state that was calculated, at 0 K. Heat that the spins carry is left out, and so is their scattering of phonons. That scattering would lower the lattice's part, above all where the spins are disordered. In our test at 300 K, MnF₂, MnO and MnTe, and NiO and Fe₂O₃ with a U, came out at 0.7 to 1.4 times their measured conductivities, but Cr₂O₃ at 3.4 times.", "The strongest bonds set the cubic forces' share, which says little of a loosely held atom.", "The carriers' medians are weighted by the heat that each mode carries, and that of the free path needn't be the product of the other two. These medians follow whichever modes still carry the heat, so more scattering can raise them.", "Branches are counted from the lowest at each wavevector.", "The phonons' mesh has 405 wavevectors, and a listed mode's share of the heat is that of all its equivalent wavevectors together. The modes nearest Γ also stand for the longer waves that the mesh misses, so their shares, and those of the lowest frequencies, depend on the mesh.", "Tunnelling between branches is in the conductivity, and is left out of the shares of the heat and of the medians.", "The heat capacity and the diffusivity too are the vibrations' alone.", "Wavevectors q are in the reciprocal axes of the conventional cell.", "The remaining notes are on the crystal's structure and ground state.", "In our tests on oxides, the gap in r²SCAN with a U missed measured ones by 0.5 eV on average, and was about as often too wide as too narrow.", "r²SCAN+U can choose the wrong magnetic order, or give one to a crystal that really has none."], "values": {"conductivity_W_per_m_K": 8.8, "conductivity_by_axis_W_per_m_K": {"a": 8.7, "b": 8.7, "c": 9.0}, "isotopically_pure_conductivity_W_per_m_K": 8.8, "conductivity_in_100_nm_grains_W_per_m_K": 6.0, "conductivity_by_axis_within_one_100_nm_grain_W_per_m_K": {"a": 6.1, "b": 6.1, "c": 5.8}, "frequency_below_which_heat_is_carried_in_100_nm_grains_cm-1": {"50%": 114, "90%": 275}, "percent_of_heat_by_the_lowest_three_branches_in_100_nm_grains": 48, "lattice_thermal_diffusivity_mm2_per_s": 3.0, "isochoric_heat_capacity_MJ_per_m3_K": 2.95, "heat_carriers": {"median_free_path_nm": 33, "median_speed_km_per_s": 4.0, "median_lifetime_ps": 7.0, "percent_of_heat_capacity_that_carries_half_the_heat": 0.72}, "frequency_below_which_heat_is_carried_cm-1": {"50%": 90, "90%": 239}, "percent_of_heat_by_frequency_cm-1": {"0 to 50": 22, "50 to 100": 35, "100 to 150": 19, "150 to 200": 9, "200 to 250": 6, "250 to 300": 4, "300 to 350": 2, "over 350": 3}, "percent_of_heat_by_branch": {"1": 28, "2": 16, "3": 16, "4": 4, "5": 11, "6": 3, "7 to 54": 21}, "modes_that_carry_the_most_heat": [{"branch": 3, "at": "q = (0, 0, 1/5)", "equivalent_wavevectors": 2, "frequency_cm-1": 68, "speed_km_per_s": 8.9, "lifetime_ps": 30, "percent_of_heat": 5.5}, {"branch": 1, "at": "q = (1/9, 0, 0)", "equivalent_wavevectors": 4, "frequency_cm-1": 37, "speed_km_per_s": 4.4, "lifetime_ps": 48, "percent_of_heat": 4.8}, {"branch": 3, "at": "q = (1/9, 0, 0)", "equivalent_wavevectors": 4, "frequency_cm-1": 59, "speed_km_per_s": 7.1, "lifetime_ps": 18, "percent_of_heat": 4.8}, {"branch": 1, "at": "q = (1/9, 1/9, 0)", "equivalent_wavevectors": 4, "frequency_cm-1": 35, "speed_km_per_s": 3.0, "lifetime_ps": 100, "percent_of_heat": 4.1}, {"branch": 1, "at": "q = (1/9, 0, 1/5)", "equivalent_wavevectors": 8, "frequency_cm-1": 47, "speed_km_per_s": 4.1, "lifetime_ps": 29, "percent_of_heat": 4.0}, {"branch": 5, "at": "q = (1/9, 0, 1/5)", "equivalent_wavevectors": 8, "frequency_cm-1": 91, "speed_km_per_s": 7.4, "lifetime_ps": 7.0, "percent_of_heat": 3.2}, {"branch": 1, "at": "q = (1/9, 1/9, 1/5)", "equivalent_wavevectors": 8, "frequency_cm-1": 48, "speed_km_per_s": 3.4, "lifetime_ps": 30, "percent_of_heat": 2.7}, {"branch": 2, "at": "q = (1/9, 0, 1/5)", "equivalent_wavevectors": 8, "frequency_cm-1": 58, "speed_km_per_s": 5.0, "lifetime_ps": 12, "percent_of_heat": 2.5}], "heat_capacity_weighted_anharmonic_linewidth_percent_of_frequency": 2.3, "cubic_forces_at_classical_thermal_displacements_percent_of_harmonic": 14, "four_phonon_percent_of_heat_carrying_phonons_scattering": 6, "tunnelling_percent_of_conductivity": 8}, "structure": {"cell": {"a": 4.569, "c": 8.895}, "sites": [["Mn", "2a", 0, 0, 0], ["Ga", "2a", 0, 0, 0.3318], ["Nb", "2a", 0, 0, 0.665], ["O", "4c", 0.1907, 0.1907, 0.1615], ["O", "4c", 0.1932, 0.1932, 0.8375], ["O", "4c", 0.2046, 0.2046, 0.5011]], "relaxed_in": "r²SCAN+U (U = 1.7 eV on Mn)", "starting_structure": "a calculated one from the Alexandria database"}, "ground_state": {"method": "r²SCAN+U", "program": "dft", "energy_above_hull_meV_per_atom": 33, "magnetic_order": "antiferromagnetic"}, "notes_on_the_results": {"notes": ["The conductivity would be 6% higher without four-phonon scattering, and 1% higher in the relaxation-time approximation.", "Our own correction for the longest sound waves, which phono3py's mesh samples poorly, gives 15% of the conductivity.", "The grains' walls are taken to scatter every phonon. The conductivity in grains includes 0.68 W/(m K) of tunnelling, which was calculated again with the walls' scattering added to the modes' widths. The values by axis within one grain include tunnelling.", "Tunnelling isn't calculated again for the mean values without four-phonon scattering and with one isotope of each element, but is held at 0.68 W/(m K).", "By the fitted force constants, the lowest optical mode at Γ is 78 cm⁻¹, moving the atoms mostly perpendicular to c, with 64% of its kinetic energy on Nb and 24% on Ga; and the lowest mode of the waves that double the cell, at Z, is 67 cm⁻¹, moving the atoms mostly perpendicular to c, with 53% of its kinetic energy on Nb, 21% on Ga, 14% on O and 12% on Mn. A mode can be low because its atoms are heavy, so these shares needn't show which atom is held most loosely.", "A separate calculation of its harmonic spectrum, by frozen waves, found no imaginary mode at its own wavevectors."]}, "run_times": {"this_property": ["Drawing of randomly displaced supercells: 3 s on 4 vCPUs (AMD EPYC).", "r²SCAN+U single point, 44 runs (spin-polarised): from 26 s (108 atoms, 6 k-points) to 8.2 min (180 atoms, 12 k-points) on 16 vCPUs, summing to 1.7 h.", "PBEsol+U single point (36 atoms, 32 k-points, spin-polarised): 26 s on 4 vCPUs (Intel Xeon).", "PBEsol+U single point, 2 runs (36 atoms, spin-polarised): 12 s (147 k-points) and 24 s (128 k-points) on 16 vCPUs.", "PBEsol+U relaxation (36 atoms, 75 k-points, spin-polarised, 5 steps): 35 s on 16 vCPUs (Intel Xeon).", "PBEsol+U single point with band energies, 2 runs (36 atoms, 147 k-points, spin-polarised): 21 s (bands at 3 k-points) and 58 s (bands at 38 k-points) on 16 vCPUs (Intel Xeon).", "PBEsol+U DFPT permittivity and Born charges with their ground state (36 atoms, 75 k-points, further k-points of its own for the field's response, spin-polarised): 3.3 min on 16 vCPUs (Intel Xeon).", "phono3py and FourPhonon, phonon Boltzmann transport with three-phonon scattering and randomly sampled four-phonon processes, after a fit of force constants to given forces (18 atoms, 405 three-phonon q-points): 3.0 min on 16 vCPUs (Intel Xeon).", "Together these used 29 vCPU-hours."]}}